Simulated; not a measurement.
{"formula": "RbCu2TaSe4", "space_group": "Ama2", "property": "spin–orbit splittings at the band edges", "method": {"name": "r²SCAN with spin–orbit coupling", "program": "dft", "known_error": "In our tests on 11 semiconductors with no atom heavier than tellurium, r²SCAN's split-off energies were typically 5% under the measured ones (in Carrier and Wei, arXiv:cond-mat/0403409), while its gaps are usually too narrow, and its spin splittings have had only one test against measurement (Sakano et al., arXiv:1205.3005)."}, "notes": ["The bands, and so the gap, were made self-consistent with spin–orbit coupling, with no atom moved.", "Coordinates of k are in the reciprocal axes of the conventional cell.", "The remaining notes are on the crystal's structure and ground state.", "r²SCAN+rVV10 puts Cu's and Ag's filled d levels too high, so such a compound's gap is typically 0.6 to 1.1 eV too narrow, and can close."], "values": {"r²SCAN_gap_without_the_coupling_eV": 1.93, "r²SCAN_gap_with_the_coupling_eV": 1.9, "valence_top_at": "zone-boundary point k = (0, 1, 0)", "conduction_bottom_at": "near k = (0.04, 0.04, 0.46)", "valence_spin_splitting_meV": 0, "valence_spin_splitting_coefficient_α_eV_Å": "under 0.05", "conduction_spin_splitting_meV": 25}, "structure": {"cell": {"a": 7.672, "b": 19.143, "c": 5.663}, "sites": [["Rb", "4b", 0.25, 0.1829, 0], ["Cu", "4a", 0, 0, 0.2634], ["Cu", "4b", 0.25, 0.3944, 0.247], ["Ta", "4b", 0.25, 0.392, 0.7472], ["Se", "4b", 0.25, 0.291, 0.4957], ["Se", "4b", 0.25, 0.4971, 0.4994], ["Se", "8c", 0.0067, 0.1062, 0.4959]], "relaxed_in": "r²SCAN+rVV10", "starting_structure": "a measured one from the Crystallography Open Database"}, "ground_state": {"method": "r²SCAN+rVV10", "program": "dft", "energy_above_hull_meV_per_atom": 0, "magnetic_order": "none"}, "notes_on_the_results": {"notes": ["Without the coupling, neither edge is a threefold level that lies clear of the other bands, so no split-off energy is given.", "Spins at the valence edge: the band's two branches lie within 1 meV of each other. Near the zone-boundary point k = (0, 1, 0) they have no splitting that is linear in k, or one with a coefficient under 0.05 eV Å. The fit gives about 0.011, which is too small to be resolved here.", "Spins at the conduction edge: the band's two branches lie 25 meV apart. The edge lies 0.161 Å⁻¹ from the zone-boundary point k = (0, 0.5, 0.5), where time reversal makes them meet, and 17 meV lower than the band there. Near that point they part by 2αk, with α of 0.36 eV Å along [1 0 0], 0.11 roughly along [0 0 1], and next to nothing at right angles to both. But the edge lies in a direction in which they part far less, so it has been moved by something else, and no linear coefficient describes it."]}, "run_times": {"this_property": ["r²SCAN single point, 2 runs (16 atoms): 23 s (24 k-points) and 50 s (120 k-points) on 4 vCPUs (AMD EPYC).", "r²SCAN single point with band energies (16 atoms, 24 k-points, bands at 50 k-points): 29 s on 16 vCPUs (AMD EPYC).", "r²SCAN single point with band energies (16 atoms, 24 k-points, bands at 18 k-points): 39 s on 4 vCPUs (AMD EPYC).", "r²SCAN+SOC single point with band energies (16 atoms, 24 k-points, with a search for the band edges over many further k-points): 2.7 min on 16 vCPUs (AMD EPYC).", "Together these used 59 vCPU-minutes."]}}